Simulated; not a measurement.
{"formula": "Cs3MoReO8", "space_group": "R3m", "property": "electric field gradients and quadrupole couplings", "method": {"name": "r²SCAN", "program": "dft", "known_error": "In our tests on 74 crystals, 83 quadrupole couplings of various elements lay typically 10% from the measured ones, and within 25% four times in five, though small ones can be far off."}, "notes": ["The gradients are for atoms at rest. Vzz is the tensor's principal value of largest size. A coupling is the size of eQVzz/h, for the isotope's tabulated quadrupole moment Q (Stone, IAEA, INDC(NDS)-0833, 2021). A site's number counts its element's sites in the structure's order. The gradients are calculated with harder PAW data than usual, which can change the gradients at elements other than Re by about a tenth.", "Spin–orbit coupling is left out, which can move the gradients at and beside Re. In our tests it moved some heavy elements' by next to nothing, and Bi's in Bi₂Se₃ by over half.", "The remaining notes are on the crystal's structure and ground state.", "In a wide-gap oxide of Ti, V, Nb, Ta, Mo or W, the gap in r²SCAN is typically 0 to 15% below the measured edge of absorption, by our tests."], "caution": "Some of these results are doubtful; see the notes after them.", "structure": {"cell": {"a": 6.449, "c": 23.338}, "sites": [["Cs", "3a", 0, 0, 0], ["Cs", "3a", 0, 0, 0.1913], ["Cs", "3a", 0, 0, 0.4013], ["Mo", "3a", 0, 0, 0.7902], ["Re", "3a", 0, 0, 0.6043], ["O", "3a", 0, 0, 0.5305], ["O", "3a", 0, 0, 0.866], ["O", "9b", 0.1491, 0.8509, 0.7642], ["O", "9b", 0.187, 0.813, 0.2955]], "relaxed_in": "r²SCAN", "starting_structure": "a guess, made by putting other elements into another crystal's structure, and relaxing or resizing it with learned potentials"}, "values": {"sites": {"Cs1": {"Vzz_1e21_V_per_m2": -9.52, "asymmetry": 0.0, "isotope": "133Cs", "quadrupole_coupling_size_MHz": 0.789, "highest_NQR_line_MHz": 0.169}, "Cs2": {"Vzz_1e21_V_per_m2": -10.2, "asymmetry": 0.0, "isotope": "133Cs", "quadrupole_coupling_size_MHz": 0.846, "highest_NQR_line_MHz": 0.181}, "Cs3": {"Vzz_1e21_V_per_m2": -0.153, "asymmetry": 0.0, "isotope": "133Cs", "quadrupole_coupling_size_MHz": 0.013, "highest_NQR_line_MHz": 0.003}, "Mo": {"Vzz_1e21_V_per_m2": -1.44, "asymmetry": 0.0, "isotope": "95Mo", "quadrupole_coupling_size_MHz": 0.765, "highest_NQR_line_MHz": 0.229}, "Re": {"Vzz_1e21_V_per_m2": 0.69, "asymmetry": 0.0, "Vzz_axis": "along c (towards a neighbouring O)", "isotope": "187Re", "quadrupole_coupling_size_MHz": 32.3, "highest_NQR_line_MHz": 9.7}, "O1": {"Vzz_1e21_V_per_m2": 2.25, "asymmetry": 0.0, "isotope": "17O", "quadrupole_coupling_size_MHz": 1.4, "highest_NQR_line_MHz": 0.419}, "O2": {"Vzz_1e21_V_per_m2": 0.73, "asymmetry": 0.0, "isotope": "17O", "quadrupole_coupling_size_MHz": 0.45, "highest_NQR_line_MHz": 0.135}, "O3": {"Vzz_1e21_V_per_m2": 1.19, "asymmetry": 0.85, "isotope": "17O", "quadrupole_coupling_size_MHz": 0.738, "highest_NQR_line_MHz": 0.2}, "O4": {"Vzz_1e21_V_per_m2": 2.53, "asymmetry": 0.3, "isotope": "17O", "quadrupole_coupling_size_MHz": 1.57, "highest_NQR_line_MHz": 0.463}}}, "ground_state": {"method": "r²SCAN", "program": "dft", "energy_above_hull_meV_per_atom": 0, "magnetic_order": "none"}, "notes_on_the_results": {"notes": ["By Löwdin's projections, Re's d orbitals hold 4.61 electrons, and dxy + dx²−y² − (dxz + dyz)/2 − dz² is −0.01, with z along the axis of Vzz. These counts move charge from anions to cations, so they compare only between sites with like neighbours, and to about 0.03 electron. A positive imbalance makes Vzz more positive, but uneven p orbitals, which aren't counted, often outweigh it.", "Where the asymmetry is near 1, Vzz's sign and axis say little."]}, "run_times": {"this_property": ["r²SCAN single point with electric field gradients (13 atoms, 196 k-points, 800 eV cutoff): 99 s on 4 vCPUs (Intel Xeon).", "r²SCAN single point (13 atoms, 196 k-points): 47 s on 4 vCPUs (Intel Xeon).", "Together these used 9.7 vCPU-minutes."]}}